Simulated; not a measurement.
{"material": "amorphous SiO₂/largely crystalline HfO₂ with an oxide layer of 75% Ga and 25% Ti", "family": "dipole layers between amorphous silica and largely crystalline hafnia", "design": {"dopant": "Ga", "codopant": "Ti", "share": 25}, "added_cations_1e14_per_cm2": {"Ga": 5.44, "Ti": 1.81}, "method": "Learned potentials made this structure. NEP89 quenched the two films, and PET-MAD relaxed them, and then, with every mass set to 25 u, melted the middle of the stack at 5000 K, held it at 3200 K for 4.5 ps, cooled it to 1400 K in 9 ps and then to 100 K, and relaxed it. r²SCAN at 500 eV (PAW, Γ point, dipole correction) then relaxed it for up to 12 steps, towards 0.12 eV/Å. Atoms tagged 0 stayed where the potentials put them, and those tagged 2 moved as one body. The undoped stacks' and crystalline oxides' values were calculated beforehand in the DFT code, with the same PAW files. A threshold shift is the vacuum step of a blank, which is the same stack with a layer of HfO₂, less this stack's.", "check_against_measurements": "This method missed its check: for six elements, differences between mean shifts were 0.32 V off, where 0.25 was allowed and predicting no change gives 0.44. That supports a large change's direction, and not its size. The other quantities are unchecked. No measured shift was compared for Ga. Measured with Ti alone, in other stacks: about +0.25 V for 1 nm of its oxide (Maeng et al., Applied Physics Letters 96, 082905, 2010).", "limits": "There is no silicon channel, gate metal or fixed charge, and the layer was put at the interface by hand. The potentials have no explicit long-range electrostatics. PET-MAD's energies favour large dipoles more than r²SCAN's do, so it probably exaggerates differences between layers. The slab's free faces can set its gap. The melt's height is fixed by an assumed volume for each oxide, which the added thickness mostly repeats.", "note": "This is one small glass. Its step scatters from glass to glass by 0.6 to 1.2 V, depending on the layer, so only the mean of many is a prediction. A state's shares are as the DFT code divides it among the atoms, and another division would give other shares.", "zero_of_the_shifts": "The blank only adds HfO₂ to HfO₂, which should shift nothing, yet its vacuum step lies 0.26 ± 0.05 V from that of the stack with no layer, for an unknown cause. So the zero of these shifts is unsure by about that much, and those from the blank were mostly more negative than the measured ones.", "threshold_shift_of_all_cells_V": {"mean": 0.077, "standard_error": 0.066, "cells": 128, "mean_from_the_stack_with_no_layer": 0.342}, "r2SCAN": {"vacuum_step_hafnia_less_silica_eV": -1.602, "slab_gap_eV": 3.576, "highest_filled_state_shares": {"O": 0.95, "Si": 0.01, "Hf": 0.02, "Ga": 0.03, "Ti": 0.0}, "lowest_empty_state_shares": {"O": 0.23, "Si": 0.0, "Hf": 0.03, "Ga": 0.1, "Ti": 0.64}, "threshold_shift_V": -0.22, "largest_force_left_eV_per_angstrom": 0.081, "dopants": {"Ga": {"effective_coordination_number": 3.87, "oxygen_bond_angstrom": 1.854, "share_of_its_oxygens_on_Si": 0.18, "share_of_its_oxygens_on_Hf": 0.73}, "Ti": {"effective_coordination_number": 3.63, "oxygen_bond_angstrom": 1.83, "share_of_its_oxygens_on_Si": 0.25, "share_of_its_oxygens_on_Hf": 0.38}}, "Si_O_Si_bridges": 44, "oxygens_on_one_Si": 8, "O_O_bonds": 0}, "structure_from_the_learned_potentials": {"cell_angstrom": [10.5, 10.5, 29.0], "elements": "O O Si O O O O O O Si Si Si Si O O Si O Si O O O Si Si O O Si O O Si O O O O Si O Si Si O O Si O O O O O O O O Si O O O Si O O O O Si Si Si Si O Si Si O O O O O Si O O Hf O O Hf O Hf Hf O O O Hf Hf O O Hf O Hf O Hf O O O Hf O Hf O O O O O Hf O O O O O O O O O O O O O O O O Hf O O Hf Hf O O O Hf O O Hf Hf O O O Hf O O Hf Hf O Hf Hf Hf Ga O O Ga O O Ti O O O O O Ga O Ga Ga O O Ga O Ti", "tags": "110010010100100011101110111010101001111001101001011001010110000100111010212121212121211122222212111112212222111211112111111211222211222212212122111111111111111111111", "positions_angstrom": [[1.524, 8.033, 17.623], [4.38, 8.352, 10.198], [0.344, 5.976, 6.397], [9.718, 9.804, 5.585], [1.731, 4.305, 12.202], [4.152, 6.838, 8.083], [7.251, 0.693, 5.469], [8.006, 3.719, 11.264], [0.529, 8.757, 7.704], [8.309, 10.0, 10.94], [0.458, 9.596, 9.076], [3.5, 6.407, 6.656], [3.217, 4.778, 11.738], [6.832, 5.11, 6.947], [0.654, 3.058, 8.128], [5.507, 4.121, 6.815], [7.017, 10.184, 9.956], [8.944, 7.436, 12.467], [8.094, 5.623, 9.322], [6.113, 8.684, 8.089], [1.495, 2.226, 10.647], [5.033, 3.841, 9.912], [7.533, 5.168, 10.749], [4.323, 5.068, 6.2], [0.018, 7.607, 12.034], [1.062, 8.861, 11.779], [6.84, 7.663, 15.661], [5.189, 3.599, 8.323], [0.5, 2.076, 9.385], [5.562, 2.706, 5.943], [5.935, 5.08, 10.497], [8.28, 10.356, 7.673], [4.715, 1.423, 13.22], [6.818, 10.139, 8.356], [4.544, 0.043, 5.553], [1.206, 2.764, 12.167], [7.028, 3.348, 14.908], [4.955, 8.04, 13.006], [9.531, 9.566, 9.949], [5.759, 1.071, 6.106], [3.595, 9.379, 7.704], [3.411, 6.352, 11.722], [5.448, 2.576, 10.89], [9.48, 6.137, 7.326], [1.872, 1.868, 13.326], [8.721, 3.647, 7.677], [3.735, 7.748, 5.694], [1.446, 8.995, 10.18], [0.486, 8.895, 6.07], [9.498, 2.241, 9.912], [8.06, 6.291, 11.738], [1.92, 6.02, 6.874], [4.563, 8.34, 8.508], [8.297, 0.938, 11.752], [1.916, 9.595, 5.625], [3.497, 4.233, 10.224], [0.292, 7.362, 5.5], [3.896, 7.9, 11.737], [5.273, 2.743, 12.516], [8.717, 0.44, 6.201], [3.476, 9.358, 6.075], [0.119, 4.393, 5.918], [10.071, 3.192, 6.912], [8.901, 2.397, 11.39], [9.642, 1.796, 6.2], [0.574, 0.648, 8.7], [2.576, 8.667, 12.328], [0.346, 10.166, 12.437], [4.289, 4.031, 12.711], [8.234, 5.179, 7.814], [8.183, 8.839, 12.08], [5.866, 0.78, 7.703], [6.669, 5.921, 22.004], [10.062, 8.431, 19.208], [4.921, 7.035, 21.713], [10.376, 6.767, 17.991], [6.668, 4.548, 23.476], [4.867, 4.225, 19.43], [1.422, 3.258, 23.104], [7.971, 5.832, 17.884], [3.171, 4.548, 23.475], [6.749, 0.487, 19.81], [8.421, 8.508, 23.1], [3.173, 1.582, 18.093], [1.423, 9.763, 21.517], [0.394, 1.98, 15.415], [8.318, 4.294, 19.337], [4.879, 2.878, 17.671], [3.169, 5.921, 22.001], [3.17, 9.798, 23.476], [10.17, 0.675, 22.0], [10.17, 4.551, 23.477], [3.171, 2.108, 23.531], [6.671, 7.357, 23.529], [1.374, 9.57, 19.381], [1.422, 4.512, 21.52], [8.303, 6.012, 15.656], [10.117, 3.379, 19.027], [7.002, 8.448, 19.588], [1.621, 5.616, 18.033], [5.117, 7.835, 18.179], [8.419, 4.513, 21.521], [8.421, 3.257, 23.104], [3.111, 0.453, 19.859], [10.171, 2.109, 23.528], [3.17, 7.357, 23.526], [4.921, 1.786, 21.713], [10.171, 7.36, 23.528], [9.223, 7.724, 16.589], [9.018, 10.228, 14.791], [10.076, 5.733, 19.788], [8.419, 9.762, 21.516], [8.253, 2.828, 17.631], [7.886, 10.326, 17.507], [6.247, 4.694, 15.505], [1.878, 0.02, 17.664], [8.42, 7.037, 21.712], [4.606, 5.402, 17.72], [3.405, 1.23, 15.894], [6.621, 1.627, 17.99], [1.212, 9.717, 14.928], [3.185, 3.086, 19.612], [10.095, 3.188, 16.829], [6.67, 0.672, 22.003], [6.642, 3.113, 13.36], [1.571, 2.861, 17.643], [10.17, 9.801, 23.47], [1.422, 8.508, 23.1], [4.92, 9.759, 21.519], [1.422, 1.789, 21.713], [8.536, 9.777, 19.404], [1.453, 4.17, 19.375], [4.921, 4.51, 21.518], [6.671, 2.107, 23.529], [6.671, 9.798, 23.475], [4.921, 8.505, 23.102], [3.298, 5.696, 19.903], [8.42, 1.788, 21.712], [3.17, 0.672, 22.004], [3.252, 6.925, 18.23], [1.42, 7.037, 21.711], [5.027, 9.475, 19.425], [10.17, 5.923, 22.004], [4.921, 3.256, 23.102], [2.241, 2.44, 15.043], [8.875, 6.896, 14.002], [10.234, 0.38, 19.866], [8.154, 9.172, 16.003], [6.44, 2.031, 15.734], [8.549, 3.834, 15.152], [5.207, 8.276, 14.842], [6.515, 5.615, 19.909], [10.097, 2.678, 12.464], [4.938, 0.325, 17.952], [3.149, 8.449, 19.576], [10.04, 5.196, 16.579], [4.587, 4.245, 16.287], [5.732, 9.912, 15.095], [2.224, 9.265, 16.305], [6.654, 6.934, 18.612], [3.107, 4.005, 15.347], [6.629, 3.109, 19.503], [4.99, 1.041, 14.951], [3.655, 8.142, 15.928], [0.098, 0.33, 14.178]]}, "structure_after_r2SCAN": {"cell_angstrom": [10.5, 10.5, 29.0], "elements": "O O Si O O O O O O Si Si Si Si O O Si O Si O O O Si Si O O Si O O Si O O O O Si O Si Si O O Si O O O O O O O O Si O O O Si O O O O Si Si Si Si O Si Si O O O O O Si O O Hf O O Hf O Hf Hf O O O Hf Hf O O Hf O Hf O Hf O O O Hf O Hf O O O O O Hf O O O O O O O O O O O O O O O O Hf O O Hf Hf O O O Hf O O Hf Hf O O O Hf O O Hf Hf O Hf Hf Hf Ga O O Ga O O Ti O O O O O Ga O Ga Ga O O Ga O Ti", "tags": "110010010100100011101110111010101001111001101001011001010110000100111010212121212121211122222212111112212222111211112111111211222211222212212122111111111111111111111", "positions_angstrom": [[1.52, 8.409, 17.448], [4.377, 8.417, 10.181], [0.344, 5.976, 6.397], [9.718, 9.804, 5.585], [1.655, 4.439, 12.083], [4.152, 6.838, 8.083], [7.251, 0.693, 5.469], [8.0, 3.768, 11.182], [0.529, 8.757, 7.704], [8.307, 10.062, 10.912], [0.458, 9.596, 9.076], [3.5, 6.407, 6.656], [3.146, 4.936, 11.657], [6.832, 5.11, 6.947], [0.654, 3.058, 8.128], [5.507, 4.121, 6.815], [7.004, 10.226, 9.95], [8.979, 7.539, 12.409], [8.101, 5.674, 9.301], [6.113, 8.684, 8.089], [1.501, 2.291, 10.605], [5.006, 3.971, 9.876], [7.539, 5.241, 10.728], [4.323, 5.068, 6.2], [0.056, 7.736, 12.02], [1.085, 8.998, 11.763], [6.809, 7.867, 15.561], [5.189, 3.599, 8.323], [0.498, 2.074, 9.368], [5.562, 2.706, 5.943], [5.936, 5.188, 10.478], [8.28, 10.356, 7.673], [4.69, 1.59, 13.166], [6.818, 10.139, 8.356], [4.544, 0.043, 5.553], [1.185, 2.882, 12.086], [7.017, 3.591, 14.775], [4.964, 8.162, 12.958], [9.526, 9.583, 9.937], [5.759, 1.071, 6.106], [3.595, 9.379, 7.704], [3.315, 6.51, 11.723], [5.378, 2.698, 10.841], [9.48, 6.137, 7.326], [1.88, 2.018, 13.243], [8.721, 3.647, 7.677], [3.735, 7.748, 5.694], [1.472, 9.026, 10.162], [0.486, 8.895, 6.07], [9.494, 2.234, 9.879], [8.141, 6.336, 11.71], [1.92, 6.02, 6.874], [4.563, 8.34, 8.508], [8.271, 1.002, 11.726], [1.916, 9.595, 5.625], [3.476, 4.427, 10.143], [0.292, 7.362, 5.5], [3.874, 8.03, 11.716], [5.212, 2.909, 12.448], [8.717, 0.44, 6.201], [3.476, 9.358, 6.075], [0.119, 4.393, 5.918], [10.071, 3.192, 6.912], [8.879, 2.445, 11.336], [9.642, 1.796, 6.2], [0.574, 0.648, 8.7], [2.6, 8.857, 12.331], [0.351, 10.334, 12.318], [4.211, 4.182, 12.628], [8.234, 5.179, 7.814], [8.166, 8.906, 12.046], [5.866, 0.78, 7.703], [6.696, 6.286, 21.817], [10.086, 8.772, 19.051], [4.947, 7.4, 21.526], [10.404, 7.12, 17.807], [6.694, 4.913, 23.289], [4.877, 4.605, 19.243], [1.448, 3.623, 22.917], [7.931, 6.109, 17.72], [3.198, 4.914, 23.288], [6.778, 0.836, 19.642], [8.447, 8.873, 22.912], [3.188, 1.928, 17.962], [1.449, 10.128, 21.33], [0.392, 2.249, 15.294], [8.339, 4.617, 19.172], [4.887, 3.215, 17.511], [3.196, 6.286, 21.814], [3.196, 10.163, 23.289], [10.197, 1.04, 21.813], [10.197, 4.916, 23.289], [3.197, 2.473, 23.343], [6.697, 7.723, 23.342], [1.378, 9.912, 19.212], [1.448, 4.877, 21.333], [8.26, 6.222, 15.563], [10.147, 3.709, 18.886], [7.04, 8.788, 19.423], [1.652, 5.979, 17.839], [5.155, 8.174, 18.021], [8.445, 4.878, 21.334], [8.447, 3.622, 22.916], [3.135, 0.813, 19.695], [10.197, 2.474, 23.341], [3.196, 7.722, 23.339], [4.947, 2.151, 21.526], [10.197, 7.726, 23.34], [9.172, 8.031, 16.471], [8.997, 10.514, 14.641], [10.099, 6.084, 19.598], [8.445, 10.127, 21.329], [8.277, 3.136, 17.502], [7.889, 10.647, 17.337], [6.25, 4.947, 15.358], [1.861, 0.395, 17.521], [8.446, 7.402, 21.525], [4.591, 5.752, 17.502], [3.405, 1.437, 15.778], [6.637, 1.969, 17.848], [1.192, 10.018, 14.804], [3.207, 3.458, 19.448], [10.116, 3.479, 16.692], [6.696, 1.037, 21.816], [6.586, 3.342, 13.248], [1.596, 3.214, 17.484], [10.196, 10.166, 23.282], [1.448, 8.873, 22.913], [4.946, 10.124, 21.332], [1.448, 2.154, 21.526], [8.568, 10.115, 19.221], [1.479, 4.543, 19.189], [4.948, 4.875, 21.331], [6.698, 2.473, 23.342], [6.697, 10.164, 23.288], [4.947, 8.87, 22.915], [3.33, 6.074, 19.711], [8.446, 2.154, 21.525], [3.196, 1.037, 21.817], [3.268, 7.307, 18.008], [1.446, 7.403, 21.524], [5.062, 9.811, 19.254], [10.196, 6.288, 21.817], [4.948, 3.622, 22.915], [2.24, 2.658, 14.935], [8.902, 7.083, 13.952], [10.254, 0.734, 19.682], [8.121, 9.461, 15.845], [6.447, 2.285, 15.62], [8.537, 4.076, 15.013], [5.22, 8.5, 14.763], [6.527, 5.98, 19.74], [10.081, 2.735, 12.412], [4.956, 0.658, 17.79], [3.174, 8.817, 19.371], [10.028, 5.482, 16.466], [4.572, 4.539, 16.124], [5.817, 10.131, 14.978], [2.257, 9.663, 16.161], [6.689, 7.282, 18.435], [3.12, 4.22, 15.173], [6.629, 3.47, 19.34], [5.016, 1.24, 14.886], [3.658, 8.464, 15.844], [0.078, 0.604, 14.023]]}, "run_times": ["melt and quench of 2 cells with the learned potential PET-MAD, 64 runs (165 atoms): 2,139 to 5,651 s each on 4 vCPUs (AMD EPYC, Intel Xeon).", "r²SCAN relaxation, 128 runs (165 atoms): 107 to 778 s each on 16 vCPUs (AMD EPYC, Intel Xeon).", "HSE06 single point, 4 runs (165 atoms): 545 to 797 s each on 16 vCPUs (AMD EPYC)."]}